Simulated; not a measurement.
{"formula": "LaMn3Ge2", "space_group": "P6_3/mmc", "property": "optical response and colour of a metal", "method": {"name": "r²SCAN", "program": "dft", "known_error": "In our tests on 21 metals, its reflectance near 633 nm missed the measured one by 4 percentage points in the median, but by 19 to 28 in copper, TiN and AuAl₂, and in an earlier test by 38 in VN."}, "notes": ["The spectrum is that of independent particles, without local fields or spin–orbit coupling. The free electrons' damping isn't calculated, but taken as 0.1 eV. The transitions between bands are smeared by 0.1 eV, and their lifetimes, which would smooth peaks and dips, are left out.", "A reflectance is a flat surface's at normal incidence, and the colour is that of its mirror reflection in daylight. They and ε are means over polarisations. The film is free-standing and has that mean ε, and the sunlight is AM1.5G. The sphere is far smaller than the wavelength, and a value for a range is a mean over photon energy. The dip is the lowest clear local minimum from 390 to 750 nm, and its place is only rough.", "These are the figures of the magnetic order that is given, and can change much with that order. The plasma energy and colour can be far off if the moments are false. r²SCAN misplaces the f levels of La, so the transitions from or to them are unreliable.", "The lowest plasmon is taken as the first energy at which ε₁ rises through zero with an ε₂ under 2, or under 5 if that zero is sharp. The strongest peak of energy loss can lie far higher. Over 8 eV ε₁ often grazes zero, so the plasmon can be many eV wide, and another zero could have counted. Its energy hasn't been tested against measurement.", "The remaining notes are on the crystal's structure and ground state.", "r²SCAN can give a metal moments that are too large, or that the real one lacks, and can choose the wrong order.", "r²SCAN's large moments on Mn made several metals' volumes over 5% too large in our tests."], "structure": {"cell": {"a": 4.291, "c": 14.474}, "sites": [["La", "2b", 0, 0, 0.25], ["Mn", "2a", 0, 0, 0], ["Mn", "4f", "1/3", "2/3", 0.0716], ["Ge", "4f", "1/3", "2/3", 0.6127]], "relaxed_in": "r²SCAN", "starting_structure": "a calculated one from the Alexandria database"}, "values": {"unscreened_plasma_energy_of_free_electrons_eV": 2.93, "least_unscreened_plasma_energy_over_polarisations_eV": 2.74, "polarisation_of_plasmon_and_onset": "along c", "lowest_plasmon_eV": 14.5, "interband_onset_eV": null, "reflectance_percent": {"450 nm": 36, "550 nm": 45, "633 nm": 42, "650 nm": 43}, "permittivity_at_633_nm": {"ε1": 4.1, "ε2": 14}, "dip_in_reflectance": {"wavelength_nm": 440, "reflectance_percent": 36}, "interband_ε2": {"0.5 eV": 38, "0.75 eV": 25, "1 eV": 22, "1.25 eV": 18, "1.5 eV": 17, "2 eV": 13, "3 eV": 11, "5 eV": 10}, "colour_CIELAB": {"L*": 72, "a*": -5, "b*": 7, "C*": 9}, "sunlight_absorbed_by_an_opaque_piece_percent": 53, "daylight_through_a_10_nm_film_percent": 31, "width_of_hyperbolic_range_eV": 0.0, "absorption_of_a_small_sphere_in_water_um2_per_um3": {"400 to 700 nm": 16, "700 to 1350 nm": 6.8}, "mean_interband_ε2_from_800_to_2500_nm": 23}, "ground_state": {"method": "r²SCAN", "program": "dft", "energy_above_hull_meV_per_atom": 53, "magnetic_order": "ferrimagnetic"}, "notes_on_the_results": {"notes": ["The free electrons' plasma energy is 2.93 eV (2.7 across c and 3.3 along c). The plasmon is given for light polarised along c, where the crystal conducts best. That polarisation's ε₁ first rises through zero at 1.06 eV, but with an ε₂ of 20 that is too damped to count as a plasmon. The lowest zero that is sharp, or has little loss, is the plasmon at 14.50 eV.", "Up to 8 eV, the mean ε₂ of the transitions between bands has a local peak of 12 at 3.8 eV. For light polarised along c, the ε₂ of the transitions between bands is already over 1 at 0.3 eV, the lowest energy that is looked at, so no onset is given. A clear window, in which it stays under 1 just above the plasmon, is looked for only where the plasmon lies under 5 eV.", "At 633 nm, by axis, ε is 4.4 + 17i across c and 3.4 + 7.9i along c. Depending on the polarisation, it reflects 47% across c and 33% along c, a contrast of 14 points.", "The absorption of a small sphere of it in water has no strong, clear peak between 0.5 and 5 eV, but rises to 50 μm² per μm³ by 5 eV. The sphere's plasmon needs ε₁ near −3.5 and a small ε₂.", "From 0.76 eV to 1.06 eV, ε₁ is negative for one polarisation and positive for another, and that is the widest of several such stretches. But to count as hyperbolic it has to be larger in size than ε₂ in both, and no such range is 0.05 eV wide. Within that stretch it comes nearest at 0.84 eV, where ε is 3.9 + 25i across c and −3.9 + 24i along c."]}, "run_times": {"this_property": ["r²SCAN single point with independent-particle optics (12 atoms, 576 k-points, 209 bands, k·p interpolation between the k-points, spin-polarised): 4.3 min on 16 vCPUs (Intel Xeon)."]}}